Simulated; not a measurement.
{"formula": "YCu5Au7", "space_group": "Imm2", "property": "orbital make-up of the electronic states", "method": {"name": "r²SCAN, with Löwdin's projections of the states", "program": "our DFT code", "known_error": "In our tests on 61 crystals, our DFT code and VASP agreed within 0.05 eV on a centre and 1 point on a share nine times in ten, but another choice of orbitals often changes a share by 10 to 60% of itself, and typically moves a centre by 0.1 eV, or by 0.3 for an early metal's d and 0.7 for a metal's p."}, "notes": ["Our DFT code projects the states on free atoms' orbitals, made orthogonal by Löwdin's method, and our own script averages over energy, so counts and shares are approximate.", "A shell's centre is the mean energy of the middle 80% of its filled states, over all its element's atoms, and its marks are the means around their 10% and 90% points. Its count includes its share of the bonds, so a formally empty shell has one too.", "Energies are from the Fermi level, and states are counted down to −12 eV, or −17 for Y 4d. A shell may have gaps between its marks, so its centre is a mean and needn't be a level. Weight in a distant band can pull a mark far out, and the centre too.", "Densities of states are of both spins, and are converged to about 5%, except beside narrow peaks and in dips. Those at the Fermi level are averaged over about 0.1 eV, so beside a steep edge they take in its tail.", "The d shell of Y is wide enough to take in part of the neighbours' states, so its weight in the filled states and at the Fermi level can be too high.", "These states are calculated without spin–orbit coupling, which would split Au 5d."], "caution": "Some of these results are doubtful; see the notes after them.", "values": {"filled_shells": {"Y 4d": {"electrons_per_atom": 2.1, "centre_eV": -3.48, "lower_mark_eV": -6.6, "upper_mark_eV": -0.4}, "Cu 3d": {"electrons_per_atom": 9.8, "centre_eV": -2.69, "lower_mark_eV": -4.6, "upper_mark_eV": -1.8}, "Au 5d": {"electrons_per_atom": 9.7, "centre_eV": -4.74, "lower_mark_eV": -6.4, "upper_mark_eV": -2.5}}, "states_at_the_fermi_level_per_eV_per_atom": 0.3, "mean_states_per_eV_per_atom_in_ranges_from_the_fermi_level": {"−1.5 to 0 eV": 0.33, "−0.3 to 0 eV": 0.3, "0 to 0.3 eV": 0.3, "0 to 1.5 eV": 0.35}, "shares_at_the_fermi_level_percent": {"Cu 3d": 14, "Y 4d": 14, "Au 5d": 13, "the rest": 58}, "states_at_the_fermi_level_per_eV_per_atom_of_its_element": {"Y 4d": 0.57, "Cu 3d": 0.11, "Au 5d": 0.074}}, "structure": {"cell": {"a": 5.17, "b": 8.994, "c": 9.017}, "sites": [["Y", "2a", 0, 0, 0], ["Cu", "2b", 0, 0.5, 0.2603], ["Cu", "8e", 0.2485, 0.2545, 0.2423], ["Au", "2a", 0, 0, 0.3398], ["Au", "2a", 0, 0, 0.6674], ["Au", "2b", 0, 0.5, 0.7198], ["Au", "4d", 0, 0.2999, 0.4869], ["Au", "4d", 0, 0.3394, 0.9972]], "relaxed_in": "r²SCAN", "starting_structure": "a calculated one from the Alexandria database"}, "ground_state": {"method": "r²SCAN", "program": "our DFT code", "energy_above_hull_meV_per_atom": 6, "magnetic_order": "none"}, "notes_on_the_results": {"notes": ["Within 1.5 eV of the Fermi level the density of states, per eV and atom and averaged over about 0.1 eV, is highest (0.41) at the lower end of that range. Within 1.5 eV of the Fermi level it is lowest (0.29) at −0.30 eV.", "The rest of the states lies in shells that aren't named, such as most elements' outer s, or in no orbital, as between the atoms. At the Fermi level it is so large that the named shells are a poor description. Most metals' empty p shells aren't projected on, so their neighbours' counts and shares take in part of that weight."]}, "run_times": {"this_property": ["Our DFT code, r²SCAN single point with density of states (13 atoms, 8×8×8 k-mesh, 15×15×15 k-mesh for the density of states): 3.1 min on 16 vCPUs (Intel Xeon)."]}}